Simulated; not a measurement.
{"what": "The least recoil energy that knocks Hf off a surface, as in sputtering and in the ion step of plasma atomic layer etching", "surface": "bare amorphous HfO₂, then modified (added HCl: 3 in the cell, or 2.5 per nm²)", "kick": "It's given to the Hf atom, along the outward normal.", "series": "Other records change the material, its ending, the modifier, its coverage, the kicked atoms or the angle.", "method": "Born–Oppenheimer molecular dynamics in plane-wave PAW DFT, with r²SCAN in VASP, a cutoff of 400 eV and no dipole correction. It has Γ alone, Gaussian smearing of 0.08 eV, whose free energy it follows, and the PAW files Cl, H, Hf_pv and O.", "search": "The kicked atoms are given one common velocity, and the rest start still, at 0 K. Velocity Verlet moves them on VASP's forces, with no thermostat and a time step that keeps each move under about 0.1 Å. As bonds stretch, the electrons are solved again from spin-polarised starts, and a lower state is taken. A trial near the threshold then goes back to about where that state became the lower. The energy that it still gains is added to the outward motion of the kicked atoms and their ligands. A trial ends once the leading atom has turned back, or has come clear, with whatever it carries, by 2.5 Å more than the covalent radii's sum and at least 4 Å, or by 0.8 Å less once it's over the whole slab and pulled by under 0.2 eV/Å. One that does neither in 1.6 ps or 700 steps, or that nears the slab's next image, counts as not leaving. One that is clear counts as leaving if it has energy to spare. That is its kinetic energy along the normal, less the binding that remains and the numerical drift of the total energy, of which a hot molecule, or one with atoms that weren't kicked, is charged only its rise's share. The binding comes from the slab and the fragment calculated apart, each neutral and as it stands. Kicks are tried until one that takes it off and one that doesn't lie within 6%. That assumes that a stronger kick never does less, which can fail where the atom runs into others or can take them with it. Where that seemed likely, a weaker kick was tried too.", "limits": "This is one site and one direction, and counts only the first flight. What leaves is taken to be neutral, and the electrons stay in their lowest state that was found. Their total spin is free to change, which a real flight may be too quick for, and would then cost more. There are no vibrations, which would spread the threshold, and no spin–orbit coupling, which would lower it for a heavy open-shell atom. It isn't the ion energy at which sputtering begins, since an ion passes on only part of its energy, and that has to be turned outwards.", "check_against_measurements": "Three thresholds in r²SCAN were checked against electron-beam damage. A threshold's largest part is the energy to free an atom, which was checked by 24 elements' cohesive energies, without zero-point or spin–orbit terms. In r²SCAN those are a mean of 0.36 eV (6%) off, and the differences between elements 0.51 eV (25%), of which 94% have the right sign. The three thresholds meet the marks that were set beforehand, and those differences miss theirs, of 20%. Neither check has a surface of this sort, so it's unchecked.", "slab": "Hf₂₈Cl₃H₉O₅₉, over 119 Å². The slab was cut from a glass that the learned potential PET-MAD-S 1.6 quenched from the melt, and that r²SCAN+rVV10 relaxed to zero stress. Its lower part is held, and carries three split water molecules. That potential placed the water, and annealed the slab, and r²SCAN+rVV10 then chose among several forms. Of the surface before its modification: This is one patch of 1.2 nm² of one glass, whose sites differ from each other and from other patches'. The modified layer is the lowest, in r²SCAN+rVV10 in our DFT code, of those that learned potentials proposed after 5,541 trial structures. A plasma leaves a layer that is less ordered, and often thicker. Its lattice is r²SCAN+rVV10's, from our DFT code. Its free atoms were relaxed in r²SCAN in VASP, to a largest force of 0.02 eV/Å.", "threshold_in_r²SCAN": {"eV": 11.7, "between_eV": [11.4, 12.03], "found": "as the middle of those two kicks, to within 2.7%", "the_Hf_leaves_just_above_it_as": "HfCl(OH)₃"}, "the_kicked_atoms": {"about": "In r²SCAN, before the kick. Bonds are judged by distance, up to 1.25 times the covalent radii's sum, but none is counted between a compound's cations, and only one for an H on a non-metal. Bader's charges scatter by about 0.1 e between like atoms.", "kicked_mass_Da": 178.5, "depth_of_the_Hf_under_the_highest_atom_Å": 1.44, "bonds_to_the_rest_Å": {"Hf–O": [1.99, 2.05, 2.09, 2.14, 2.17, 2.18], "Hf–Cl": [2.91]}, "in_the_way": "Going straight, a kicked Hf would pass 1.93 Å from O 80. They're 2.18 Å apart at rest, and their covalent radii sum to 2.41. That atom is carried off too.", "Bader_charges_e": {"the_kicked_Hf": 2.64, "mean_of_the_atoms_that_hold_it": {"Cl": -0.69, "O": -1.31}}, "the_slab's_gap_on_these_k_points_eV": 4.24}, "frozen_removal_energy": {"about": "The energy to take the kicked atoms far away with every atom frozen, theirs and the slab's, as single points on the r²SCAN structure. The slab and the free atoms are each neutral, and each the lowest that a few starting spins led to. The other methods start from r²SCAN's electronic states, and only rVV10 has long-range dispersion. Nothing relaxes, so it's more than a desorption energy.", "eV": {"r²SCAN": 24.96, "r²SCAN+rVV10": 25.27, "PBEsol": 24.66, "RPBE": 22.24, "HSE06": 25.41}, "the_methods": "agree that it costs energy", "spread_eV": 3.17, "spread_%_of_r²SCAN's": 12.7, "moments_in_r²SCAN_μB": {"free Hf": 2, "the slab that is left": 4.0}}, "trials_in_r²SCAN": [{"kick_eV": 11.4, "outcome": "the Hf turned back", "after_fs": 615, "steps_calculated": 465, "highest_rise_Å": 3.94, "drift_of_the_total_energy_%_of_the_kick": 8.9}, {"kick_eV": 12.03, "outcome": "HfCl(OH)₃ leaves", "after_fs": 324, "steps_calculated": 222, "highest_rise_Å": 4.2, "binding_that_remains_eV": 0.21, "spare_eV": 0.39, "drift_of_the_total_energy_%_of_the_kick": 3.9}, {"kick_eV": 12.69, "outcome": "HfCl(OH)₃ leaves", "after_fs": 399, "steps_calculated": 287, "highest_rise_Å": 5.35, "binding_that_remains_eV": 0.0, "spare_eV": 1.09, "drift_of_the_total_energy_%_of_the_kick": 4.1}, {"kick_eV": 21.15, "outcome": "HfCl(OH)₃ leaves", "after_fs": 175, "steps_calculated": 135, "highest_rise_Å": 4.95, "kinetic_energy_along_the_normal_eV": 7.7, "binding_that_remains_eV": 0.06, "spare_eV": 7.47, "drift_of_the_total_energy_%_of_the_kick": 1.9}, {"kick_eV": 35.25, "outcome": "HfCl(OH)₃ leaves", "after_fs": 130, "steps_calculated": 117, "highest_rise_Å": 5.4, "kinetic_energy_along_the_normal_eV": 17.6, "binding_that_remains_eV": 0.29, "spare_eV": 17.16, "gained_by_changes_of_spin_state_eV": 0.03, "drift_of_the_total_energy_%_of_the_kick": 0.9}], "the_slowest_flight_that_left": {"about": "In r²SCAN, after the kick of 12.03 eV. The rise, the kinetic energy and the pull are along the normal, for the centre of mass of the kicked atoms with any ligands that hung on them, less any that have broken away. Their moment is that within the PAW spheres, which hold only part of it.", "columns": ["fs", "rise_Å", "kinetic_energy_eV", "the_cell's_potential_energy_eV", "pull_back_eV_per_Å", "moment_μB"], "rows": [[14.8, 0.51, 9.78, 1.99, 7.3, 0.0], [32.8, 1.03, 5.84, 4.85, 7.15, 0.0], [55.3, 1.51, 3.11, 6.71, 3.81, 0.0], [85.3, 2.0, 2.04, 8.18, 1.86, 0.0], [124.3, 2.51, 1.31, 9.15, -0.14, 0.0], [169.29, 3.01, 0.8, 9.18, 1.61, 0.0], [230.79, 3.51, 0.41, 9.45, 1.29, 0.0], [301.85, 4.0, 0.55, 8.5, -1.81, 0.0]], "hardest_pull_eV_per_Å": 7.81, "at_a_rise_of_Å": 0.75, "as_HfCl(OH)₃_comes_clear": {"angle_from_the_normal_deg": 23, "kinetic_energy_of_its_sideways_motion_eV": 0.13, "kinetic_energy_of_its_rotation_and_vibration_eV": 1.17, "kinetic_energy_of_the_slab_eV": 1.07, "largest_move_of_an_atom_of_the_slab_Å": 1.54}}, "least_energy_of_a_particle_that_could_give_the_kick": {"about": "By the kinematics of one elastic head-on collision, from the r²SCAN threshold. They hold only for one direct hit from behind the atom, as by an electron that has crossed a thin foil, and aren't thresholds for a plasma's ions.", "an_ion_eV": {"He": 137.0, "Ne": 32.1, "Ar": 19.6, "Kr": 13.5, "Xe": 12.0}, "an_electron_keV": 600.0}, "tests_of_the_method": {"The frozen removal energy in r²SCAN on a shifted 2×2 mesh": {"eV": 24.98, "difference_eV": 0.01, "difference_%": 0.1}}, "structure": {"about": "In Å, with atoms counted from 0.", "cell": [[11.045, 0.0, 0.0], [-0.301, 10.819, 0.0], [0.0, 0.0, 25.5]], "symbols": ["O", "O", "O", "Hf", "Hf", "O", "O", "O", "Hf", "O", "Hf", "Hf", "O", "O", "O", "O", "O", "Hf", "O", "Hf", "Hf", "O", "O", "O", "O", "O", "O", "Hf", "O", "O", "Hf", "O", "Hf", "Hf", "O", "Hf", "O", "O", "O", "Hf", "O", "H", "H", "O", "H", "H", "O", "H", "H", "O", "Hf", "O", "O", "O", "O", "O", "Hf", "Hf", "O", "O", "Hf", "O", "O", "Hf", "O", "O", "O", "O", "Hf", "O", "Hf", "O", "Hf", "O", "O", "O", "O", "Hf", "O", "Hf", "O", "Hf", "Hf", "O", "O", "O", "O", "Hf", "O", "O", "O", "O", "Hf", "Cl", "Cl", "H", "Cl", "H", "H"], "positions": [[4.261, 1.958, 4.916], [9.528, 8.735, 4.066], [10.165, 4.413, 4.75], [1.026, 4.792, 4.981], [-0.088, 9.996, 4.558], [4.146, 7.474, 2.655], [6.901, 8.256, 4.61], [1.971, 3.436, 3.627], [3.057, 7.979, 4.209], [5.046, 4.194, 6.951], [2.333, 1.742, 4.914], [5.618, 2.347, 6.356], [9.872, 0.572, 5.287], [7.57, 2.533, 5.751], [1.544, 9.102, 3.87], [0.983, 5.385, 6.872], [2.018, 6.307, 4.3], [8.725, 8.243, 5.782], [9.403, 6.454, 6.39], [8.717, 4.309, 6.109], [5.617, 9.168, 6.042], [10.53, 9.066, 6.431], [4.279, 2.08, 8.061], [5.564, 0.263, 6.567], [1.72, 0.124, 5.932], [3.958, 7.954, 6.117], [6.887, 7.56, 6.973], [8.797, 1.012, 6.78], [7.66, 9.826, 6.836], [9.74, 2.813, 7.216], [-0.152, 6.857, 7.828], [7.726, 4.499, 7.956], [0.732, 10.249, 7.7], [0.517, 3.438, 7.92], [1.548, 3.061, 6.13], [6.206, 5.764, 7.69], [1.466, 8.172, 7.661], [6.846, 1.814, 8.203], [5.192, 9.052, 8.168], [3.387, 7.977, 8.179], [6.962, 5.309, 5.578], [6.879, 6.044, 4.958], [6.892, 8.544, 3.691], [1.034, 0.885, 3.479], [0.503, 1.544, 3.021], [2.618, 3.776, 3.006], [4.565, 9.685, 4.312], [4.377, 10.627, 4.22], [3.936, 6.808, 2.0], [4.217, 6.119, 8.329], [4.045, 3.973, 8.832], [9.411, 8.066, 8.847], [9.957, 0.154, 8.23], [10.327, 5.039, 8.615], [5.75, 4.35, 9.939], [2.77, 10.14, 8.541], [5.244, 0.322, 8.66], [7.389, 8.724, 8.765], [0.961, 1.469, 8.336], [3.903, 2.868, 10.851], [7.443, 3.103, 9.628], [-0.043, 3.117, 10.205], [0.474, 6.811, 9.916], [4.825, 4.704, 11.904], [6.779, 6.862, 9.389], [0.427, 9.873, 9.713], [4.352, 0.193, 10.466], [6.72, 10.426, 9.583], [10.737, 1.029, 9.954], [8.375, 4.682, 10.715], [10.358, 5.102, 10.596], [8.826, 1.74, 10.183], [2.24, 10.052, 10.698], [2.104, 3.854, 9.123], [6.435, 1.81, 10.915], [7.922, 8.618, 10.939], [3.03, 8.105, 10.242], [10.176, 8.578, 10.777], [6.19, 6.007, 12.324], [7.607, 6.57, 11.158], [5.587, 3.117, 13.032], [7.594, 11.089, 11.313], [4.768, 1.37, 12.02], [1.538, 1.182, 11.031], [9.576, 10.476, 11.288], [6.214, -0.111, 12.571], [0.938, 4.954, 11.779], [1.871, 3.202, 11.089], [9.596, 6.766, 11.631], [3.318, 5.315, 10.799], [3.078, 10.64, 12.634], [0.999, 8.57, 11.836], [1.97, 6.798, 11.37], [2.751, 2.899, 13.461], [8.219, 12.557, 13.283], [2.475, 10.689, 13.386], [3.374, 6.467, 13.463], [6.549, 3.005, 13.198], [5.886, -0.955, 12.904]], "held_atoms": [0, 1, 2, 3, 4, 5, 6, 7, 8, 9, 10, 11, 12, 13, 14, 15, 16, 17, 18, 19, 20, 21, 22, 23, 24, 25, 26, 27, 28, 29, 30, 31, 32, 33, 34, 35, 36, 37, 38, 39, 40, 41, 42, 43, 44, 45, 46, 47, 48], "kicked_atoms": [82], "direction_of_the_kick": [0, 0, 1], "moves_of_over_0.2_Å_by_the_end_of_the_trial_at_12.03_eV": {"O 54": [-0.13, -0.22, -0.05], "O 59": [-0.25, -0.04, 0.98], "O 61": [0.0, -0.1, -0.23], "Hf 63": [-0.01, -0.25, -0.12], "O 64": [-0.14, -0.13, 0.08], "O 66": [0.04, -0.16, 0.25], "O 73": [0.09, -0.21, 0.02], "O 74": [0.13, 0.27, 0.26], "O 75": [-0.09, -0.19, -0.05], "O 78": [0.1, -0.44, 0.12], "O 80": [0.31, -0.23, 2.42], "Hf 81": [-0.2, 0.21, -0.06], "Hf 82": [-0.18, 0.31, 4.2], "O 83": [-0.06, -0.2, 0.08], "O 84": [-0.08, -0.09, -0.17], "O 85": [-2.63, 0.5, 2.76], "O 86": [0.07, -0.23, -0.08], "Hf 87": [0.0, -0.25, -0.04], "O 90": [2.56, 2.08, 4.86], "Cl 93": [-0.33, 0.0, 3.09], "Cl 94": [-0.47, -1.43, 0.33], "H 95": [4.12, 2.13, 4.19], "Cl 96": [-0.07, -0.32, 0.04], "H 97": [-0.31, 0.51, 2.92], "H 98": [-2.57, 0.7, 1.77]}}, "run_times": ["r²SCAN relaxation in VASP (99 atoms): 991 s on 16 vCPUs (AMD EPYC).", "single point in VASP (r²SCAN), 8 runs (91 to 99 atoms): 157 to 1,341 s each on 16 vCPUs (AMD EPYC, Intel Xeon).", "single points of a free atom or molecule in VASP, in several spin states (r²SCAN), 5 runs (1 to 8 atoms): 145 to 712 s each on 16 vCPUs (AMD EPYC, Intel Xeon).", "a leg of a r²SCAN trajectory in VASP, 23 runs (99 atoms): 954 to 5,076 s each on 16 vCPUs (AMD EPYC, Intel Xeon).", "single points in VASP (r²SCAN, r²SCAN+rVV10, PBEsol, RPBE), 2 runs (98 to 99 atoms): 362 to 1,264 s each on 16 vCPUs (AMD EPYC).", "single points of a free atom or molecule in VASP, in several spin states (r²SCAN, r²SCAN+rVV10, PBEsol, RPBE) (1 atoms): 642 s on 16 vCPUs (AMD EPYC).", "r²SCAN single point in VASP, with Bader's charges by critic2 (99 atoms): 266 s on 16 vCPUs (AMD EPYC).", "single points in VASP (r²SCAN, HSE06), 2 runs (98 to 99 atoms): 1,269 to 2,758 s each on 16 vCPUs (AMD EPYC).", "single points of a free atom or molecule in VASP, in several spin states (r²SCAN, HSE06) (1 atoms): 798 s on 16 vCPUs (Intel Xeon)."]}